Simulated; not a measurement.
{"formula": "MgZn6Ga12", "space_group": "R-3", "property": "optical response and colour of a metal", "method": {"name": "r²SCAN", "program": "dft", "known_error": "In our tests on 21 metals, its reflectance near 633 nm missed the measured one by 4 percentage points in the median, but by 19 to 28 in copper, TiN and AuAl₂, and in an earlier test by 38 in VN."}, "notes": ["The spectrum is that of independent particles, without local fields or spin–orbit coupling. The free electrons' damping isn't calculated, but taken as 0.1 eV. The transitions between bands are smeared by 0.1 eV, and their lifetimes, which would smooth peaks and dips, are left out.", "A reflectance is a flat surface's at normal incidence, and the colour is that of its mirror reflection in daylight. They and ε are means over polarisations. The film is free-standing and has that mean ε, and the sunlight is AM1.5G. The sphere is far smaller than the wavelength, and a value for a range is a mean over photon energy.", "The lowest plasmon is taken as the first energy at which ε₁ rises through zero with an ε₂ under 2, or under 5 if that zero is sharp. The strongest peak of energy loss can lie far higher. Over 8 eV ε₁ often grazes zero, so the plasmon can be many eV wide, and another zero could have counted. Its energy hasn't been tested against measurement."], "values": {"unscreened_plasma_energy_of_free_electrons_eV": 5.74, "least_unscreened_plasma_energy_over_polarisations_eV": 5.61, "polarisation_of_plasmon_and_onset": "none, as they are those of the mean ε", "lowest_plasmon_eV": 13.39, "interband_onset_eV": null, "reflectance_percent": {"450 nm": 81, "550 nm": 83, "633 nm": 84, "650 nm": 84}, "permittivity_at_633_nm": {"ε1": -38, "ε2": 26}, "interband_ε2": {"0.5 eV": 227, "0.75 eV": 143, "1 eV": 95, "1.25 eV": 76, "1.5 eV": 51, "2 eV": 25, "3 eV": 11, "5 eV": 2.5}, "plasmonic_quality_−ε1/ε2_at_633_nm": 1.5, "colour_CIELAB": {"L*": 93, "a*": 0, "b*": 2, "C*": 2}, "sunlight_absorbed_by_an_opaque_piece_percent": 16, "daylight_through_a_10_nm_film_percent": 12, "width_of_hyperbolic_range_eV": 0.0, "absorption_of_a_small_sphere_in_water_um2_per_um3": {"400 to 700 nm": 6.0, "700 to 1350 nm": 1.3}, "mean_interband_ε2_from_800_to_2500_nm": 109}, "structure": {"cell": {"a": 10.966, "c": 9.75}, "sites": [["Mg", "3a", 0, 0, 0], ["Zn", "18f", 0.0291, 0.1511, 0.6973], ["Ga", "18f", 0.0642, 0.4652, 0.6032], ["Ga", "18f", 0.0687, 0.4617, 0.1036]], "relaxed_in": "r²SCAN", "starting_structure": "a calculated one from the Alexandria database"}, "ground_state": {"method": "r²SCAN", "program": "dft", "energy_above_hull_meV_per_atom": 92, "magnetic_order": "none"}, "notes_on_the_results": {"notes": ["The free electrons' plasma energy is 5.74 eV (5.8 across c and 5.6 along c). With the transitions between bands, the lowest plasmon lies at 13.39 eV, where the mean ε₁ rises through zero and ε₂, with the free electrons' part, is 0.27.", "The mean ε₂ of the transitions between bands is already over 1 at 0.3 eV, the lowest energy that is looked at, so no onset is given. A clear window, in which it stays under 1 just above the plasmon, is looked for only where the plasmon lies under 5 eV.", "The absorption of a small sphere of it in water has no strong, clear peak between 0.5 and 5 eV, but rises to 59 μm² per μm³ by 5 eV. The sphere's plasmon needs ε₁ near −3.5 and a small ε₂."]}, "run_times": {"this_property": ["r²SCAN single point with independent-particle optics (19 atoms, 176 k-points, 221 bands, k·p interpolation between the k-points): 74 s on 16 vCPUs (Intel Xeon)."]}}